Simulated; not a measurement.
{"material": "amorphous SiO₂/largely crystalline HfO₂ with an oxide layer of 75% Sn and 25% Ce", "family": "dipole layers between amorphous silica and largely crystalline hafnia", "design": {"dopant": "Sn", "codopant": "Ce", "share": 25}, "added_cations_1e14_per_cm2": {"Ce": 1.81, "Sn": 5.44}, "method": "Learned potentials made this structure. NEP89 quenched the two films, and PET-MAD relaxed them, and then, with every mass set to 25 u, melted the middle of the stack at 5000 K, held it at 3200 K for 4.5 ps, cooled it to 1400 K in 9 ps and then to 100 K, and relaxed it. r²SCAN at 500 eV (PAW, Γ point, dipole correction) then relaxed it for up to 12 steps, towards 0.12 eV/Å. Atoms tagged 0 stayed where the potentials put them, and those tagged 2 moved as one body. The undoped stacks' and crystalline oxides' values were calculated beforehand in the DFT code, with the same PAW files. A threshold shift is the vacuum step of a blank, which is the same stack with a layer of HfO₂, less this stack's.", "check_against_measurements": "This method missed its check: for six elements, differences between mean shifts were 0.32 V off, where 0.25 was allowed and predicting no change gives 0.44. That supports a large change's direction, and not its size. The other quantities are unchecked. No measured shift was compared for Ce. No measured shift was compared for Sn.", "limits": "There is no silicon channel, gate metal or fixed charge, and the layer was put at the interface by hand. The potentials have no explicit long-range electrostatics. PET-MAD's energies favour large dipoles more than r²SCAN's do, so it probably exaggerates differences between layers. The slab's free faces can set its gap. The melt's height is fixed by an assumed volume for each oxide, which the added thickness mostly repeats.", "note": "This is one small glass. Its step scatters from glass to glass by 0.6 to 1.2 V, depending on the layer, so only the mean of many is a prediction. A state's shares are as the DFT code divides it among the atoms, and another division would give other shares.", "zero_of_the_shifts": "The blank only adds HfO₂ to HfO₂, which should shift nothing, yet its vacuum step lies 0.26 ± 0.05 V from that of the stack with no layer, for an unknown cause. So the zero of these shifts is unsure by about that much, and those from the blank were mostly more negative than the measured ones. This layer's mean shift is negative from the blank and positive from the stack with no layer, so the calculation doesn't show which way it moves a threshold.", "threshold_shift_of_all_cells_V": {"mean": -0.17, "standard_error": 0.061, "cells": 120, "mean_from_the_stack_with_no_layer": 0.108}, "r2SCAN": {"vacuum_step_hafnia_less_silica_eV": -0.879, "slab_gap_eV": 0.688, "highest_filled_state_shares": {"Si": 0.0, "O": 0.95, "Hf": 0.02, "Sn": 0.02, "Ce": 0.0}, "lowest_empty_state_shares": {"Si": 0.0, "O": 0.04, "Hf": 0.0, "Sn": 0.0, "Ce": 0.96}, "threshold_shift_V": -0.737, "largest_force_left_eV_per_angstrom": 0.099, "dopants": {"Ce": {"effective_coordination_number": 4.26, "oxygen_bond_angstrom": 2.195, "share_of_its_oxygens_on_Si": 0.6, "share_of_its_oxygens_on_Hf": 0.4}, "Sn": {"effective_coordination_number": 4.7, "oxygen_bond_angstrom": 2.002, "share_of_its_oxygens_on_Si": 0.12, "share_of_its_oxygens_on_Hf": 0.72}}, "Si_O_Si_bridges": 44, "oxygens_on_one_Si": 8, "O_O_bonds": 0}, "structure_from_the_learned_potentials": {"cell_angstrom": [10.5, 10.5, 29.0], "elements": "Si O Si O O O O O O Si O O O O Si Si O Si O Si O O O O Si O Si Si O O Si O O Si Si Si O O O Si O Si O O O Si Si Si Si O O O O O O O O O O O Si Si O O Si O O Si O O O O Hf O O O O O O O O O O O Hf Hf Hf O Hf O O O O O Hf Hf O O Hf O Hf O O O Hf O O O O Hf Hf O O Hf O O O O Hf Hf O O Hf Hf O O Hf O O Hf O O O Hf Hf O O O Hf O Hf O Hf O O Sn O O O O O O O Sn Ce O Sn Sn Sn O Ce O Sn O O O O O", "tags": "111010101100101011100001100001100000100110101101111001101110001000011100111121222112111212221112212122221211222122212111211211122111122112212222111111111111111111111111", "positions_angstrom": [[5.41, 8.418, 11.554], [9.928, 1.254, 9.909], [0.836, 6.87, 13.552], [9.895, 1.526, 6.006], [5.994, 2.182, 15.296], [2.95, 8.216, 5.284], [2.219, 7.147, 14.459], [3.954, 6.67, 8.708], [2.646, 0.658, 18.136], [9.299, 0.538, 13.001], [7.539, 0.433, 5.237], [5.524, 9.154, 5.209], [1.109, 7.599, 11.999], [8.316, 4.594, 7.649], [8.024, 9.229, 11.191], [4.426, 3.384, 8.532], [3.444, 1.527, 12.115], [7.301, 4.296, 8.882], [1.819, 1.783, 10.362], [0.412, 2.685, 6.549], [1.203, 8.597, 7.195], [1.874, 0.763, 8.173], [1.94, 2.366, 6.132], [7.222, 5.523, 9.901], [7.332, 6.339, 11.269], [10.326, 4.081, 5.984], [7.068, 9.426, 5.679], [8.041, 10.284, 8.278], [0.317, 2.795, 8.178], [5.291, 8.616, 9.947], [0.587, 4.524, 11.817], [9.375, 7.399, 7.229], [2.1, 6.208, 6.778], [9.219, 7.242, 5.612], [4.06, 9.236, 5.938], [2.875, 1.327, 6.983], [10.096, 3.307, 11.525], [3.12, 4.274, 8.203], [8.546, 5.795, 5.286], [9.028, 2.353, 10.777], [6.643, 9.37, 12.051], [1.636, 7.568, 6.005], [8.197, 7.656, 10.881], [5.764, 4.244, 8.178], [7.918, 3.079, 9.823], [2.988, 2.684, 11.092], [8.265, 1.59, 6.114], [4.006, 8.307, 8.988], [0.675, 6.986, 10.472], [4.25, 3.037, 10.117], [7.765, 10.08, 9.831], [0.289, 7.352, 5.079], [3.415, 0.221, 5.939], [7.818, 5.614, 12.617], [2.798, 8.991, 9.877], [9.588, 9.929, 7.943], [5.826, 6.85, 11.736], [4.104, 8.797, 12.421], [9.304, 9.688, 12.056], [7.849, 1.303, 7.693], [10.303, 8.498, 7.992], [2.657, 5.803, 8.252], [1.644, 6.22, 9.423], [7.112, 9.356, 7.311], [8.732, 4.411, 6.105], [4.313, 8.902, 7.489], [8.168, 8.371, 5.077], [0.815, 1.588, 9.116], [0.6, 5.323, 16.371], [10.475, 8.138, 9.576], [4.19, 2.051, 7.629], [7.878, 3.098, 5.613], [4.169, 9.78, 17.849], [4.21, 6.166, 20.234], [0.695, 5.837, 20.28], [7.588, 0.571, 20.25], [0.728, 4.21, 23.922], [2.636, 3.319, 17.996], [4.23, 4.21, 23.922], [0.729, 9.459, 23.922], [9.481, 1.8, 21.912], [7.726, 3.064, 20.033], [2.133, 4.02, 11.508], [7.729, 9.458, 23.921], [3.905, 8.631, 14.638], [2.556, 1.984, 19.68], [4.24, 4.619, 18.368], [4.231, 9.458, 23.922], [2.259, 7.133, 19.868], [5.98, 9.776, 22.102], [5.978, 1.802, 21.913], [9.481, 9.775, 22.101], [4.224, 3.229, 19.967], [8.91, 6.13, 18.044], [9.573, 6.989, 19.772], [2.479, 8.308, 23.493], [4.226, 7.018, 23.86], [4.776, 10.071, 15.831], [9.48, 3.059, 23.495], [9.193, 3.303, 18.0], [4.23, 5.643, 22.392], [7.732, 4.209, 23.923], [7.732, 7.017, 23.862], [4.231, 1.768, 23.869], [6.096, 7.088, 19.819], [2.479, 4.527, 22.104], [0.84, 0.621, 20.197], [7.738, 5.955, 15.6], [9.481, 4.523, 22.1], [5.98, 3.058, 23.496], [9.481, 8.307, 23.493], [0.369, 7.853, 17.379], [0.73, 7.017, 23.866], [4.231, 0.396, 22.396], [2.474, 7.054, 21.908], [0.292, 2.246, 16.079], [0.731, 1.768, 23.868], [6.006, 5.839, 18.321], [7.637, 4.477, 18.564], [9.107, 7.215, 16.286], [2.482, 1.806, 21.914], [6.182, 0.6, 17.969], [9.472, 1.914, 19.7], [2.48, 3.06, 23.497], [2.752, 8.807, 18.937], [3.439, 8.142, 16.56], [0.915, 9.848, 18.362], [5.981, 4.526, 22.104], [5.981, 7.051, 21.91], [5.909, 1.959, 19.734], [10.342, 5.674, 10.914], [0.682, 2.983, 19.443], [7.743, 5.75, 20.285], [7.731, 0.393, 22.395], [0.729, 5.645, 22.392], [4.308, 0.655, 20.174], [4.185, 4.82, 16.354], [7.73, 1.767, 23.864], [0.731, 0.396, 22.396], [9.446, 0.255, 18.44], [7.732, 5.642, 22.393], [9.483, 7.051, 21.91], [5.98, 8.308, 23.492], [2.481, 9.779, 22.105], [0.368, 0.879, 13.277], [4.425, 3.391, 15.053], [5.611, 8.748, 18.834], [10.136, 7.4, 14.488], [5.201, 4.521, 13.649], [5.977, 3.33, 18.152], [2.862, 2.326, 14.776], [2.51, 10.03, 13.942], [7.936, 8.234, 19.854], [1.918, 6.811, 16.536], [6.845, 0.426, 15.67], [1.103, 10.046, 16.366], [1.433, 0.997, 15.082], [7.614, 9.765, 18.666], [0.679, 3.612, 17.41], [2.654, 6.039, 18.239], [2.361, 10.14, 11.805], [5.558, 7.616, 14.419], [6.49, 5.918, 14.095], [7.989, 8.868, 16.831], [8.475, 0.322, 14.362], [8.416, 1.557, 12.042], [0.714, 5.267, 13.255], [0.479, 8.39, 19.864]]}, "structure_after_r2SCAN": {"cell_angstrom": [10.5, 10.5, 29.0], "elements": "Si O Si O O O O O O Si O O O O Si Si O Si O Si O O O O Si O Si Si O O Si O O Si Si Si O O O Si O Si O O O Si Si Si Si O O O O O O O O O O O Si Si O O Si O O Si O O O O Hf O O O O O O O O O O O Hf Hf Hf O Hf O O O O O Hf Hf O O Hf O Hf O O O Hf O O O O Hf Hf O O Hf O O O O Hf Hf O O Hf Hf O O Hf O O Hf O O O Hf Hf O O O Hf O Hf O Hf O O Sn O O O O O O O Sn Ce O Sn Sn Sn O Ce O Sn O O O O O", "tags": "111010101100101011100001100001100000100110101101111001101110001000011100111121222112111212221112212122221211222122212111211211122111122112212222111111111111111111111111", "positions_angstrom": [[5.382, 8.37, 11.515], [9.926, 1.198, 9.871], [0.751, 6.756, 13.442], [9.895, 1.526, 6.006], [5.928, 1.879, 15.001], [2.95, 8.216, 5.284], [2.133, 6.99, 14.334], [3.954, 6.67, 8.708], [2.492, 0.382, 17.859], [9.292, 0.467, 12.916], [7.539, 0.433, 5.237], [5.524, 9.154, 5.209], [1.053, 7.507, 11.937], [8.316, 4.594, 7.649], [7.99, 9.162, 11.163], [4.426, 3.384, 8.532], [3.447, 1.509, 12.102], [7.298, 4.266, 8.859], [1.82, 1.769, 10.353], [0.412, 2.685, 6.549], [1.203, 8.597, 7.195], [1.874, 0.763, 8.173], [1.94, 2.366, 6.132], [7.218, 5.51, 9.837], [7.278, 6.278, 11.222], [10.326, 4.081, 5.984], [7.068, 9.426, 5.679], [8.041, 10.284, 8.278], [0.317, 2.795, 8.178], [5.278, 8.642, 9.921], [0.557, 4.449, 11.729], [9.375, 7.399, 7.229], [2.1, 6.208, 6.778], [9.219, 7.242, 5.612], [4.06, 9.236, 5.938], [2.875, 1.327, 6.983], [10.094, 3.221, 11.455], [3.12, 4.274, 8.203], [8.546, 5.795, 5.286], [9.002, 2.292, 10.725], [6.621, 9.298, 12.053], [1.636, 7.568, 6.005], [8.168, 7.59, 10.874], [5.764, 4.244, 8.178], [7.893, 3.037, 9.794], [2.996, 2.668, 11.078], [8.265, 1.59, 6.114], [4.003, 8.303, 8.971], [0.62, 6.921, 10.426], [4.259, 3.022, 10.11], [7.737, 10.042, 9.821], [0.289, 7.352, 5.079], [3.415, 0.221, 5.939], [7.713, 5.475, 12.534], [2.78, 8.971, 9.842], [9.588, 9.929, 7.943], [5.766, 6.797, 11.633], [4.068, 8.742, 12.359], [9.288, 9.613, 11.99], [7.849, 1.303, 7.693], [10.303, 8.498, 7.992], [2.657, 5.803, 8.252], [1.634, 6.199, 9.407], [7.112, 9.356, 7.311], [8.732, 4.411, 6.105], [4.313, 8.902, 7.489], [8.168, 8.371, 5.077], [0.814, 1.584, 9.109], [0.519, 5.08, 16.162], [10.457, 8.115, 9.564], [4.19, 2.051, 7.629], [7.878, 3.098, 5.613], [4.084, 9.549, 17.775], [4.138, 5.769, 19.967], [0.634, 5.466, 20.0], [7.516, 0.202, 20.017], [0.647, 3.791, 23.659], [2.523, 3.063, 17.795], [4.148, 3.792, 23.659], [0.648, 9.04, 23.659], [9.4, 1.382, 21.65], [7.627, 2.705, 19.78], [2.125, 4.0, 11.452], [7.648, 9.039, 23.658], [3.82, 8.43, 14.542], [2.44, 1.669, 19.434], [4.168, 4.298, 18.145], [4.149, 9.04, 23.659], [2.177, 6.804, 19.639], [5.899, 9.357, 21.839], [5.896, 1.384, 21.65], [9.399, 9.357, 21.838], [4.142, 2.854, 19.732], [8.838, 5.785, 17.807], [9.51, 6.628, 19.538], [2.397, 7.89, 23.23], [4.145, 6.6, 23.597], [4.723, 9.822, 15.71], [9.399, 2.64, 23.232], [9.115, 2.989, 17.796], [4.149, 5.225, 22.129], [7.65, 3.791, 23.66], [7.651, 6.598, 23.6], [4.15, 1.35, 23.606], [6.023, 6.734, 19.568], [2.398, 4.109, 21.841], [0.747, 0.27, 19.943], [7.629, 5.626, 15.443], [9.399, 4.104, 21.837], [5.899, 2.64, 23.233], [9.399, 7.889, 23.23], [0.242, 7.559, 17.218], [0.648, 6.598, 23.603], [4.15, -0.022, 22.134], [2.392, 6.636, 21.646], [0.152, 2.057, 15.862], [0.649, 1.349, 23.605], [5.938, 5.524, 18.055], [7.545, 4.144, 18.31], [8.994, 6.909, 16.09], [2.4, 1.387, 21.651], [6.157, 0.31, 17.755], [9.373, 1.567, 19.468], [2.398, 2.642, 23.234], [2.67, 8.534, 18.807], [3.292, 7.956, 16.433], [0.804, 9.52, 18.159], [5.9, 4.108, 21.841], [5.899, 6.633, 21.647], [5.835, 1.628, 19.491], [10.297, 5.588, 10.815], [0.586, 2.645, 19.236], [7.657, 5.381, 20.025], [7.65, -0.025, 22.132], [0.648, 5.227, 22.13], [4.236, 0.246, 19.805], [4.183, 4.526, 16.129], [7.648, 1.348, 23.601], [0.65, -0.023, 22.133], [9.343, -0.08, 18.202], [7.651, 5.224, 22.13], [9.402, 6.633, 21.648], [5.898, 7.89, 23.229], [2.4, 9.361, 21.842], [0.37, 0.78, 13.132], [4.363, 3.092, 14.832], [5.563, 8.422, 18.613], [10.02, 7.255, 14.334], [5.098, 4.248, 13.42], [5.88, 3.002, 17.912], [2.736, 2.114, 14.749], [2.438, 9.868, 13.851], [7.871, 7.865, 19.594], [1.807, 6.584, 16.364], [6.787, 0.144, 15.502], [0.894, 9.763, 16.159], [1.321, 0.768, 14.999], [7.531, 9.414, 18.442], [0.574, 3.376, 17.22], [2.61, 5.766, 17.982], [2.333, 10.119, 11.758], [5.427, 7.344, 14.316], [6.343, 5.643, 13.988], [7.884, 8.563, 16.592], [8.507, 0.22, 14.288], [8.393, 1.492, 11.988], [0.635, 5.157, 13.172], [0.401, 8.035, 19.669]]}, "run_times": ["melt and quench of 2 cells with the learned potential PET-MAD, 64 runs (168 atoms): 2,030 to 7,468 s each on 4 vCPUs (AMD EPYC, Intel Xeon).", "r²SCAN relaxation, 128 runs (168 atoms): 374 to 7,427 s each on 16 vCPUs (AMD EPYC, Intel Xeon).", "HSE06 single point, 3 runs (168 atoms): 549 to 1,929 s each on 16 vCPUs (AMD EPYC, Intel Xeon)."]}